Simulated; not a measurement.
{"formula": "SrZnPF", "space_group": "P4/nmm", "property": "point defect", "of": {"defect": "Li on Zn's site"}, "method": {"name": "HSE06 supercell at one k-point, with the atoms held where r²SCAN left them after a search in PBEsol, and corrected for its size", "program": "VASP 6.6.1, with our DFT code for the band gap and the permittivities, and pydefect 0.10.1 for the correction"}, "notes": ["Charges from +1 to −1 were calculated, in a supercell of 64 atoms whose images lie 11.4 Å apart. There, at one mean-value k-point, away from Γ, VASP relaxed eight defect structures with PBEsol, and then, with r²SCAN, the best at each charge that the defect held. A relaxation stops, often at its first step in the second functional, once it is predicted to gain under 4 meV more in the first or 8 meV in the second, and that gain is counted. One that runs out of steps may have up to 50 meV left. The size correction (after Kumagai and Oba) uses a static permittivity of 12.1 to 16.5 by axis.", "Only the nearest neighbours are listed, so longer bonds may be left out.", "A shallow level's depth isn't the hybrid's own, since the model takes its mass and permittivity from the study in r²SCAN.", "The remaining notes are on the crystal's structure and ground state.", "The gap in r²SCAN is typically 20 to 30% too narrow, by our tests."], "caution": "Some of these results are doubtful; see the notes after them.", "structure": {"origin_choice": 2, "cell": {"a": 4.013, "c": 9.014}, "sites": [["Sr", "2c", 0.25, 0.25, 0.3412], ["Zn", "2a", 0.75, 0.25, 0], ["P", "2c", 0.25, 0.25, 0.8392], ["F", "2b", 0.75, 0.25, 0.5]], "relaxed_in": "r²SCAN", "starting_structure": "a measured one from the Crystallography Open Database"}, "values": {"host_band_gap_eV": 1.71, "stable_charges": [0, -1], "transition_levels": [{"charges": "0/-1", "above_valence_band_eV": 0.05, "below_conduction_band_eV": 1.66, "kind": "shallow acceptor"}]}, "ground_state": {"method": "r²SCAN", "program": "our DFT code", "energy_above_hull_meV_per_atom": 0, "magnetic_order": "none"}, "notes_on_the_results": {"notes": ["VASP then ran HSE06 on two of the defect's structures and on the perfect cell, with the atoms held. Those are the states that were stable in r²SCAN or might become so, and the hybrid hasn't tested any other charge. The valence-band top is the perfect cell's highest level, moved by r²SCAN's step from its k-point to the true top, and the gap of 1.7 eV is HSE06's by our DFT code.", "As the Fermi level rises through the gap, the defect's charge goes from 0 to −1. (0/−1) is shallow: no deeper state of its hole was found, and a hydrogen-like model with a calculated band mass of 0.83 free-electron masses binds it by roughly 0.051 eV. No positive state was found to be stable in the gap.", "Counting from the valence-band top, the study from r²SCAN's energies, in the same gap, has (0/−1) shallow, about 0.051 eV from the valence-band top by a hydrogen-like model.", "At a charge of −1, it has 4 P at 2.52 Å and 4 Zn at 2.77 Å, where Zn had 4 P at 2.48 Å and 4 Zn at 2.84 Å.", "In HSE06 some of the charge is in a band at a charge of 0, so that state is left out.", "These further numbers aren't settled. A state at a charge of 0 isn't counted, since some of the charge is in a band. If it is counted, then by HSE06's own states, at 0 and −1, (0/−1) lies 0.24 eV above the valence-band top. The energy of so spread a hole depends on the cell. At its one k-point, the perfect crystal's highest filled level lies 0.04 eV below the valence-band top, and the hole gains up to 0.11 eV by exchange with itself."], "on_the_method": {"known_error": "Only two deep acceptors' levels were checked, which were 0.06 and 0.13 eV deeper than measured."}}, "run_times": {"this_property": ["Our DFT code, r²SCAN single point (8 atoms, 64 k-points): 5 s on 4 vCPUs (AMD EPYC).", "Our DFT code, HSE06 single point (8 atoms, 147 k-points): 21 s on 16 vCPUs (AMD EPYC).", "Our DFT code, r²SCAN single point with band energies (8 atoms, 128 k-points, bands at 4 k-points): 7 s on 4 vCPUs (AMD EPYC).", "Our DFT code, r²SCAN DFPT Γ-point phonons, permittivity and Born charges with their ground state (8 atoms, 144 k-points, 1,152-point k-mesh for the density and further k-points of its own for the field's response): 47 s on 16 vCPUs (AMD EPYC).", "pydefect, finite-size charge corrections, 8 runs: 2 s each on 4 vCPUs, summing to 16 s.", "Its runs, timed or not, include those on the perfect crystal, and the semilocal search for the defect's structures."]}}